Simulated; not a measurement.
{"formula": "Mg14CuSn", "space_group": "P-6m2", "property": "Mössbauer parameters", "of": {"nucleus": "119Sn"}, "method": {"name": "r²SCAN", "program": "dft", "known_error": "In our tests its isomer shifts missed 27 measured ones by 0.12 mm/s on average, and its splittings were typically a quarter off, and too large for tin(II)."}, "notes": ["The parameters are for atoms at rest. Velocities are for the γ ray of 23.87 keV. The splitting has the sign of eQVzz, for the excited level's tabulated quadrupole moment Q of −132 mb (Stone, IAEA, INDC(NDS)-0833, 2021).", "The isomer shift is against CaSnO₃ or SnO₂, from the density at the nucleus by a straight line that is fitted to the measured shifts of 27 sites. How well it ranks similar crystals hasn't been tested.", "Spin–orbit coupling is left out, which can move the gradients at and beside Sn. In our tests it moved some heavy elements' by next to nothing, and Bi's in Bi₂Se₃ by over half."], "caution": "The crystal's structure or ground state is in some doubt; see the notes after the results.", "structure": {"cell": {"a": 6.266, "c": 10.124}, "sites": [["Mg", "2g", 0, 0, 0.2511], ["Mg", "3j", 0.8353, 0.1647, 0], ["Mg", "3k", 0.8329, 0.1671, 0.5], ["Mg", "6n", 0.4975, 0.5025, 0.2395], ["Cu", "1c", "1/3", "2/3", 0], ["Sn", "1d", "1/3", "2/3", 0.5]], "relaxed_in": "r²SCAN", "starting_structure": "a calculated one from the Alexandria database"}, "values": {"sites": {"Sn": {"isomer_shift_mm_per_s": 2.25, "quadrupole_splitting_mm_per_s": -0.25, "Vzz_1e21_V_per_m2": 2.98, "asymmetry": 0, "Vzz_axis": "along c"}}}, "ground_state": {"method": "r²SCAN", "program": "dft", "energy_above_hull_meV_per_atom": 69, "magnetic_order": "none"}, "notes_on_the_results": {"notes": ["By Löwdin's projections, Sn's valence shell holds 1.86 s and 4.17 p electrons, of which the p orbital along the axis of Vzz holds 1.40 electrons, and the two across it 1.39 each on average. These counts move charge from anions to cations, so they compare only between sites with like neighbours, and to about 0.03 electron. In our tests an imbalance of under 0.2 electron followed the gradient poorly. In a few test crystals an s electron was worth about +3.6 mm/s of shift, and a p electron −0.4.", "The remaining notes are on the crystal's structure and ground state.", "Learned potentials relaxed some other structures of this formula and put them higher, and DFT didn't calculate them, so one may still be lower."]}, "run_times": {"this_property": ["r²SCAN single point with electric field gradients (16 atoms, 700 k-points): 17 s on 16 vCPUs (AMD EPYC).", "r²SCAN single point with electric field gradients (16 atoms, 320 k-points): 36 s on 4 vCPUs (Intel Xeon).", "r²SCAN single point (16 atoms, 847 k-points): 28 s on 16 vCPUs (AMD EPYC).", "Together these used 14 vCPU-minutes."]}}